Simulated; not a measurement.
{"formula": "Al3Te4", "space_group": "R-3m", "property": "optical response and colour of a metal", "method": {"name": "r²SCAN+rVV10", "program": "dft", "known_error": "In our tests on 21 metals, its reflectance near 633 nm missed the measured one by 4 percentage points in the median, but by 19 to 28 in copper, TiN and AuAl₂, and in an earlier test by 38 in VN."}, "notes": ["The spectrum is that of independent particles, without local fields or spin–orbit coupling. The free electrons' damping isn't calculated, but taken as 0.1 eV. The transitions between bands are smeared by 0.1 eV, and their lifetimes, which would smooth peaks and dips, are left out.", "A reflectance is a flat surface's at normal incidence, and the colour is that of its mirror reflection in daylight. They and ε are means over polarisations. The film is free-standing and has that mean ε, and the sunlight is AM1.5G. The sphere is far smaller than the wavelength, and a value for a range is a mean over photon energy.", "Local fields would change ε most for light polarised perpendicular to its layers.", "The lowest plasmon is taken as the first energy at which ε₁ rises through zero with an ε₂ under 2, or under 5 if that zero is sharp. The strongest peak of energy loss can lie far higher. Over 8 eV ε₁ often grazes zero, so the plasmon can be many eV wide, and another zero could have counted. Its energy hasn't been tested against measurement."], "structure": {"cell": {"a": 4.032, "c": 40.162}, "sites": [["Al", "3a", 0, 0, 0], ["Al", "6c", 0, 0, 0.4233], ["Te", "6c", 0, 0, 0.1232], ["Te", "6c", 0, 0, 0.2929]], "relaxed_in": "r²SCAN+rVV10", "starting_structure": "a calculated one from the Alexandria database"}, "values": {"unscreened_plasma_energy_of_free_electrons_eV": 3.31, "least_unscreened_plasma_energy_over_polarisations_eV": 1.21, "polarisation_of_plasmon_and_onset": "across c", "lowest_plasmon_eV": 16.46, "interband_onset_eV": 0.87, "reflectance_percent": {"450 nm": 39, "550 nm": 35, "633 nm": 28, "650 nm": 28}, "permittivity_at_633_nm": {"ε1": 9.5, "ε2": 3.9}, "interband_ε2": {"0.5 eV": 0.0, "0.75 eV": 0.15, "1 eV": 18, "1.25 eV": 9.6, "1.5 eV": 3.6, "2 eV": 3.6, "3 eV": 16, "5 eV": 14}, "colour_CIELAB": {"L*": 65, "a*": -3, "b*": -7, "C*": 8}, "sunlight_absorbed_by_an_opaque_piece_percent": 62, "daylight_through_a_10_nm_film_percent": 49, "width_of_hyperbolic_range_eV": 0.58, "absorption_of_a_small_sphere_in_water_um2_per_um3": {"400 to 700 nm": 5.7, "700 to 1350 nm": 8.9}, "mean_interband_ε2_from_800_to_2500_nm": 6.8}, "ground_state": {"method": "r²SCAN+rVV10", "program": "dft", "energy_above_hull_meV_per_atom": 94, "magnetic_order": "none"}, "notes_on_the_results": {"notes": ["The free electrons' plasma energy is 3.31 eV (4.0 across c and 1.2 along c). The plasmon is given for light polarised across c, where the crystal conducts best. That polarisation's ε₁ first rises through zero at 1.17 eV, but with an ε₂ of 5.3 that is too damped to count as a plasmon. The lowest zero that is sharp, or has little loss, is the plasmon at 16.46 eV.", "Up to 8 eV, the mean ε₂ of the transitions between bands has local peaks of 19 at 1.1 eV, 18 at 3.1 eV and 18 at 4.3 eV. For light polarised across c, the ε₂ of the transitions between bands first reaches 1 at 0.87 eV. A clear window, in which it stays under 1 just above the plasmon, is looked for only where the plasmon lies under 5 eV.", "Between 0.5 and 5 eV, a small sphere of it in water absorbs with its most prominent peak at 0.88 eV, where its cross-section for each volume is 18 μm² per μm³ and ε is −4.1 + 3.5i for the polarisation that absorbs most. By 5 eV that cross-section has risen further, to 39. The sphere's plasmon needs ε₁ near −3.5 and a small ε₂.", "From 0.3 eV, the lowest energy that is looked at, to 0.88 eV the crystal is hyperbolic: ε₁ is negative for one polarisation and positive for another, and in both larger in size than ε₂. The loss matters least at 0.61 eV, where ε is −28 + 6.7i across c and 22 + 0.63i along c. Its upper end is set by the negative ε₁, and just beyond it ε is −3.5 + 3.7i across c."]}, "run_times": {"this_property": ["r²SCAN+rVV10 single point with independent-particle optics (7 atoms, 392 k-points, 90 bands, k·p interpolation between the k-points): 97 s on 4 vCPUs (Intel Xeon)."]}}